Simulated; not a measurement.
{"formula": "KVO2(SO4)·H2O", "space_group": "P2_12_12_1", "property": "band gap under pressure", "method": {"name": "r²SCAN, from cells of slightly less and more volume with the shape and atoms relaxed, at 0 K", "program": "dft", "known_error": "In our tests of r²SCAN on nine mostly stiff crystals without moments, the gap's dE/d ln V was on average 1.0 eV from the measured one and its dE/dP 7 meV per GPa, though a soft crystal's error per GPa can be many times that."}, "notes": ["The remaining notes are on the crystal's structure and ground state.", "The gap in r²SCAN is typically 20 to 30% too narrow, by our tests."], "caution": "Some of these results are doubtful; see the notes after them.", "values": {"gap_slope_with_pressure_meV_per_GPa": 6.9, "gap_slope_with_log_volume_eV": -0.22, "least_direct_gap_slope_with_log_volume_eV": -0.22, "hydrostatic_bulk_modulus_GPa": 31.8}, "structure": {"cell": {"a": 4.628, "b": 10.798, "c": 11.481}, "sites": [["K", "4a", 0.2057, 0.0932, 0.0904], ["V", "4a", 0.1695, 0.298, 0.403], ["H", "4a", 0.1397, 0.054, 0.3455], ["H", "4a", 0.1939, 0.5741, 0.1543], ["S", "4a", 0.1401, 0.1656, 0.7996], ["O", "4a", 0.0115, 0.6145, 0.1712], ["O", "4a", 0.0366, 0.0466, 0.8454], ["O", "4a", 0.104, 0.7363, 0.7569], ["O", "4a", 0.1191, 0.801, 0.9859], ["O", "4a", 0.1393, 0.8638, 0.2086], ["O", "4a", 0.1937, 0.5686, 0.9242], ["O", "4a", 0.2559, 0.2442, 0.8912]], "relaxed_in": "r²SCAN", "starting_structure": "a calculated one from the Materials Project"}, "ground_state": {"method": "r²SCAN", "program": "dft", "energy_above_hull_meV_per_atom": 1, "band_gap_eV": 1.94, "magnetic_order": "none"}, "notes_on_the_results": {"notes": ["With 2% less and more volume (steps of 0.02 in ln V), and the shape and atoms relaxed, the pressure changes by +0.68 and −0.59 GPa, which is a bulk modulus of 31.8 GPa. Each 1% of volume changes a by 0.29%, b by 0.48% and c by 0.23%.", "The r²SCAN gap changes by +4 meV when squeezed and by −5 meV when stretched, so dE/d ln V is −0.22 eV and dE/dP is 6.9 meV per GPa.", "The gap stays direct, so the least direct gap has nearly the same slope.", "A slope of under 1 eV in the volume is within the method's error, so even its sign is unsure."]}, "run_times": {"this_property": ["r²SCAN relaxation in a fixed cell, 6 runs (48 atoms, 72 k-points): from 44 s (5 steps) to 89 s (8 steps) on 16 vCPUs (AMD EPYC), summing to 7.1 min.", "r²SCAN single point with band energies, 3 runs (48 atoms, 20 k-points, bands at 14 k-points): 25 to 27 s each on 16 vCPUs (Intel Xeon), summing to 79 s.", "Together these used 2.2 vCPU-hours."]}}